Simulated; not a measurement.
{"series": "Binding of L, with a charge of 0, to give Y(III) with 1 × L, at a net charge of +3", "what_changes": "the ligand L", "about": "These values are gathered from the members' own records, and the series may have further members that aren't given here. A pair of members is compared in the methods that have both. The methods disagree on it if two put it in opposite orders, each by more than any stated margin, and it's otherwise too close to tell if one is within that margin. Signs are counted likewise. A percentage is null where the mean size is within the margin. Agreement between methods doesn't show that they're right.", "quantities": [{"quantity": "log₁₀ K of binding, with 12 outer waters", "methods_and_checks": ["Single points in def2-TZVPD and SMD water, with any CCSD(T) in a local approximation (DLPNO) and near its basis limit, on B3LYP-D4's structures and vibrations of the lowest forms that a learned potential proposed, at 25 °C. Any CCSD(T) has ωB97M-V's outer waters. All methods share their arrangements, which scatter by about 6 kJ/mol a solute, so small differences between members may be chance. Against 553 binding constants that were measured, or follow from measured constants, ωB97M-V's values with 12 outer waters were 2.5 powers of ten off on average (50% of their mean size), with a mean error of +1.8. The other methods' average misses were: PBE0-D3(BJ) 3.3, r²SCAN-D4 2.9, CCSD(T) 2.5 (on 131). Between like-charged cases that differ only in the ion or the ligand, the 2741 changes were off by 67% of their measured mean size, and 92% of the 1754 of a power of ten or more had the right sign. Within one oxidation state, the 2708 changes were off by 67% of their measured mean size, and 92% of the 1736 of a power of ten or more had the right sign. The check of ωB97M-V, whose marks were 2 powers of ten, 50% and 85%, was missed."], "members": [{"member": "ammonia, as NH₃", "note": "[Y(H₂O)₈]³⁺ + NH₃ ⇌ [Y(NH₃)(H₂O)₇]³⁺ + H₂O.", "ωB97M-V": 2.2, "PBE0-D3(BJ)": 2.5, "r²SCAN-D4": 2.1, "CCSD(T)": 2.3}, {"member": "hydroxylamine, as NH₂OH", "note": "[Y(H₂O)₈]³⁺ + NH₂OH ⇌ [Y(NH₂OH)(H₂O)₇]³⁺ + H₂O.", "ωB97M-V": 3.3, "PBE0-D3(BJ)": 4.6, "r²SCAN-D4": 4.3, "CCSD(T)": 3.4}], "agreement": {"margin": 0.5, "all methods": {"on_each_member's_sign": {"agree": 2, "disagree": 0}, "on_each_pair's_order": {"agree": 1, "disagree": 0}}, "PBE0-D3(BJ) against ωB97M-V": {"on_each_member's_sign": {"agree": 2, "disagree": 0}, "on_each_pair's_order": {"agree": 1, "disagree": 0}, "mean_difference": 0.8, "mean_absolute_difference_as_percent_of_the_mean_size": 29.1, "mean_absolute_difference_in_changes_between_members_as_percent_of_their_mean_size": 90.9}, "r²SCAN-D4 against ωB97M-V": {"on_each_member's_sign": {"agree": 2, "disagree": 0}, "on_each_pair's_order": {"agree": 1, "disagree": 0}, "mean_difference": 0.45, "mean_absolute_difference_as_percent_of_the_mean_size": 20.0, "mean_absolute_difference_in_changes_between_members_as_percent_of_their_mean_size": 100.0}, "CCSD(T) against ωB97M-V": {"on_each_member's_sign": {"agree": 2, "disagree": 0}, "on_each_pair's_order": {"agree": 1, "disagree": 0}, "mean_difference": 0.1, "mean_absolute_difference_as_percent_of_the_mean_size": 3.6, "mean_absolute_difference_in_changes_between_members_as_percent_of_their_mean_size": 0.0}}}, {"quantity": "log₁₀ K of binding, with no outer waters", "methods_and_checks": ["Single points in def2-TZVPD and SMD water, with any CCSD(T) in a local approximation (DLPNO) and near its basis limit, on B3LYP-D4's structures and vibrations of the lowest forms that a learned potential proposed, at 25 °C. Each species' form was chosen by ωB97M-V, allowing for outer waters, and so needn't be its lowest without them, or in another method. Against 553 binding constants that were measured, or follow from measured constants, ωB97M-V's values with no outer waters were 9.3 powers of ten off on average (185% of their mean size), with a mean error of +9.3. The other methods' average misses were: PBE0-D3(BJ) 10.0, r²SCAN-D4 10.1, LC-ωPBE-D3(BJ) 10.4, CCSD(T) 9.1 (on 188). Between like-charged cases that differ only in the ion or the ligand, the 2741 changes were off by 121% of their measured mean size, and 93% of the 1754 of a power of ten or more had the right sign. Within one oxidation state, the 2708 changes were off by 120% of their measured mean size, and 93% of the 1736 of a power of ten or more had the right sign. The check of ωB97M-V, whose marks were 2 powers of ten, 50% and 85%, was missed."], "members": [{"member": "ammonia, as NH₃", "note": "[Y(H₂O)₈]³⁺ + NH₃ ⇌ [Y(NH₃)(H₂O)₇]³⁺ + H₂O.", "ωB97M-V": 1.5, "PBE0-D3(BJ)": 2.1, "r²SCAN-D4": 1.6, "LC-ωPBE-D3(BJ)": 2.2, "CCSD(T)": 1.6}, {"member": "hydroxylamine, as NH₂OH", "note": "[Y(H₂O)₈]³⁺ + NH₂OH ⇌ [Y(NH₂OH)(H₂O)₇]³⁺ + H₂O.", "ωB97M-V": 0.1, "PBE0-D3(BJ)": 1.1, "r²SCAN-D4": 1.2, "LC-ωPBE-D3(BJ)": 0.8, "CCSD(T)": 0.2}], "agreement": {"margin": 0.5, "all methods": {"on_each_member's_sign": {"agree": 1, "disagree": 0, "too_close_to_tell": 1}, "on_each_pair's_order": {"agree": 0, "disagree": 0, "too_close_to_tell": 1}}, "PBE0-D3(BJ) against ωB97M-V": {"on_each_member's_sign": {"agree": 1, "disagree": 0, "too_close_to_tell": 1}, "on_each_pair's_order": {"agree": 1, "disagree": 0}, "mean_difference": 0.8, "mean_absolute_difference_as_percent_of_the_mean_size": 100.0, "mean_absolute_difference_in_changes_between_members_as_percent_of_their_mean_size": 28.6}, "r²SCAN-D4 against ωB97M-V": {"on_each_member's_sign": {"agree": 1, "disagree": 0, "too_close_to_tell": 1}, "on_each_pair's_order": {"agree": 0, "disagree": 0, "too_close_to_tell": 1}, "mean_difference": 0.6, "mean_absolute_difference_as_percent_of_the_mean_size": 75.0, "mean_absolute_difference_in_changes_between_members_as_percent_of_their_mean_size": 71.4}, "LC-ωPBE-D3(BJ) against ωB97M-V": {"on_each_member's_sign": {"agree": 1, "disagree": 0, "too_close_to_tell": 1}, "on_each_pair's_order": {"agree": 1, "disagree": 0}, "mean_difference": 0.7, "mean_absolute_difference_as_percent_of_the_mean_size": 87.5, "mean_absolute_difference_in_changes_between_members_as_percent_of_their_mean_size": 0.0}, "CCSD(T) against ωB97M-V": {"on_each_member's_sign": {"agree": 1, "disagree": 0, "too_close_to_tell": 1}, "on_each_pair's_order": {"agree": 1, "disagree": 0}, "mean_difference": 0.1, "mean_absolute_difference_as_percent_of_the_mean_size": 12.5, "mean_absolute_difference_in_changes_between_members_as_percent_of_their_mean_size": 0.0}}}, {"quantity": "the product's shortest bond from the centre to that ligand, in Å", "methods_and_checks": ["B3LYP-D4 in C-PCM water, with no outer waters. Each species' form was chosen by ωB97M-V, allowing for outer waters, and so needn't be its lowest without them, or in another method."], "members": [{"member": "ammonia, as NH₃", "note": "In [Y(NH₃)(H₂O)₇]³⁺.", "B3LYP-D4": 2.473}, {"member": "hydroxylamine, as NH₂OH", "note": "In [Y(NH₂OH)(H₂O)₇]³⁺.", "B3LYP-D4": 2.262}]}]}